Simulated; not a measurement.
{"material": "Hf0.5Zr0.5O2 with Al on 6.25% of the cation sites, compensating vacancies on 1.56% of the O sites and uncompensated vacancies on 3.12% of the O sites, stress-free", "series": ["Hf0.5Zr0.5O2 with 2 Al on cation sites, 1 anion vacancy and n uncompensated anion vacancies, in a cell of 32 formula units, stress-free: the number n changes", "Fluorite oxides with 2 Al on cation sites, 1 anion vacancy and 2 uncompensated anion vacancies, in a cell of 32 formula units, stress-free: the host changes", "Hf0.5Zr0.5O2 with 2 X on cation sites, 1 anion vacancy and 2 uncompensated anion vacancies, in a cell of 32 formula units, stress-free: the element X changes"], "method": "Plane-wave PAW DFT in our DFT code, with static nuclei, in a neutral periodic cell of 32 formula units, Hf15Zr15Al2O61. Structures were searched with the learned potential PET-MAD, which also proposed the steps, and relaxed on r²SCAN+rVV10's forces at the k-point (¼, ¼, ¼). Values in r²SCAN, PBEsol and LDA are each relaxed again in that functional, on its own lattice, and HSE06's are single points on the r²SCAN+rVV10 structures. Energies, gaps and charges are taken on four k-points that include Γ, after a search for lower electronic states, which also tries spin in the main method, and in the others if the gap is narrow. A gap is between the last filled and the first empty level there, a defect's included. The smooth cutoff is centred at 570 eV, or 510 eV in HSE06. The cell's edges are free and its angles held, but for the monoclinic phase's own. The polar phase's long axis is a, its polar and spacer layers alternate along b, and its polar axis is c. Space groups are those of the pure oxides. Each phase was tested for a plateau by relaxing its atoms further, towards 0.001 eV/Å, and then its cell if they moved, and any fall of over 0.5 meV per formula unit was kept. The cations are in one fixed quasi-random arrangement. Coordinations are Hoppe's effective ones, with their weighted bond lengths. PET-MAD tried each compensating vacancy or guest anion on each site in turn, separately in each stress-free phase. Uncompensated vacancies were put in one at a time, and r²SCAN+rVV10 tried each on every distinct site of each stress-free phase. The search for the tetragonal phase leans against forms in which Hf and Zr lose their eighth bond, and of two searches for a sevenfold phase, one that keeps it whole is preferred to one that half collapses. Two cells' levels are lined up by the mean electrostatic potential at their O atoms. There is no vibrational, surface or interface energy.", "known_errors": ["The checks against measurements give mean differences, for r²SCAN+rVV10 unless another method is named. Our marks were set beforehand. A value's is in brackets, and changes between compositions or stresses have to be within 50% of their size, with 80% going the right way.", "The polar phase's lattice constants, against measured ones of HfO2 with Ce, Y or Zr and of ZrO2: 0.6% off on 16 values (mark 1%). This met our marks.", "The HSE06 gap, against a film of Hf0.5Zr0.5O2: 6% too high on 1 value (mark 10%). This met our marks.", "The tetragonal phase's energy over the monoclinic's at 0 K, against the heats of that change in hot HfO2 and ZrO2: 28% too high on 2 values (mark 30%); the change is 98% off. This missed our marks.", "Whether the dopants with which one lab found a high remanent polarisation (Y, La, Sr, Ba, Nd, Sm and Er) favour polar over monoclinic HfO2, at 6.25%, more than those with a low one (Al, Ga, In, Mg, Co and Ni): 42 of 42 pairs go the right way. This met our marks. The order within either group wasn't tested.", "Which way HfO2's phases move with more Y, Sr, Ba, Mg or Ce, against experiment: 5 of 6 go the right way. This met our marks. The wrong one is Mg's.", "Other dopants weren't checked, nor the effects of vacancies or strain.", "VASP's r²SCAN+rVV10 differs by 6% on 23 energies (of 36 meV per formula unit on average).", "In undoped crystals, on 33 energies (of 47 meV per formula unit on average), the differences from the RPA are 6% for r²SCAN+rVV10, 33% for r²SCAN, 13% for PBEsol, 35% for LDA and 50% for HSE06.", "A doped cell's stress-free phases are searched twice, the second time harder. So a lower form may remain.", "Another quasi-random arrangement of the dopants changed 84 energies between phases by 24% on average, and 28 meV per formula unit at most."], "energy_over_the_polar_phase_meV_per_formula_unit": {"monoclinic (P2₁/c)": {"r²SCAN+rVV10": -6.1, "r²SCAN": -23.4, "PBEsol": -24.2, "LDA": -10.2, "HSE06": -34.5, "methods_agree_on_the_sign": "yes"}, "antipolar orthorhombic (Pbca)": {"r²SCAN+rVV10": 2.1, "r²SCAN": 4.8, "PBEsol": 1.7, "LDA": 1.8, "HSE06": 8.7, "methods_agree_on_the_sign": "too close to tell"}, "tetragonal (P4₂/nmc)": {"r²SCAN+rVV10": 19.2, "r²SCAN": 19.9, "PBEsol": 21.5, "LDA": 12.4, "HSE06": 20.1, "methods_agree_on_the_sign": "yes"}}, "lowest_of_these": {"r²SCAN+rVV10": "monoclinic", "r²SCAN": "monoclinic", "PBEsol": "monoclinic", "LDA": "monoclinic", "HSE06": "monoclinic"}, "changes": {"from": "Hf0.5Zr0.5O2 with Al on 6.25% of the cation sites and compensating vacancies on 1.56% of the O sites, stress-free", "the monoclinic (P2₁/c) phase's energy over the polar phase's, in meV per formula unit": {"r²SCAN+rVV10": 27.2, "r²SCAN": 26.6, "PBEsol": 26.4, "LDA": 27.2, "HSE06": 27.8, "methods_agree_on_the_sign": "yes"}, "the antipolar orthorhombic (Pbca) phase's energy over the polar phase's, in meV per formula unit": {"r²SCAN+rVV10": 2.4, "r²SCAN": 0.5, "PBEsol": 1.1, "LDA": 3.4, "HSE06": 0.7, "methods_agree_on_the_sign": "too close to tell"}, "the tetragonal (P4₂/nmc) phase's energy over the polar phase's, in meV per formula unit": {"r²SCAN+rVV10": 5.4, "r²SCAN": 6.0, "PBEsol": 6.4, "LDA": 6.9, "HSE06": 3.5, "methods_agree_on_the_sign": "yes", "note": "The other case's record lists a doubt on this."}, "the polar phase's gap, in eV": {"r²SCAN+rVV10": -2.49, "r²SCAN": -2.52, "PBEsol": -2.37, "LDA": -2.43, "HSE06": -2.96, "methods_agree_on_the_sign": "yes"}, "the polar phase's last filled and first empty levels, in eV": {"HSE06": [3.02, 0.05]}}, "phases": {"polar orthorhombic (Pca2₁)": {"search": "The last vacancy had 62 distinct sites, and r²SCAN+rVV10 refined 6.", "r²SCAN+rVV10": {"a_b_c_A": [5.218, 5.01, 5.033], "volume_per_cation_site_A3": 32.89, "by_element": {"Al": {"coordination": 5.0, "bond_A": 1.905, "bader_charge_e": 2.59}, "Hf": {"coordination": 6.4, "bond_A": 2.125, "bader_charge_e": 2.68}, "Zr": {"coordination": 6.4, "bond_A": 2.137, "bader_charge_e": 2.57}, "O": {"coordination": 3.3, "bond_A": 2.113, "bader_charge_e": -1.38}}, "mean_anion_shifts_from_fluorite_A": {"tetragonal_along_a": 0.349, "polar_along_c": 0.263, "antipolar_along_c": 0.26}, "rms_shift_from_the_pure_phase_A": 0.16}, "r²SCAN": {"a_b_c_A": [5.235, 5.021, 5.049]}, "PBEsol": {"a_b_c_A": [5.207, 5.006, 5.026]}, "LDA": {"a_b_c_A": [5.161, 4.968, 4.984]}, "gap_eV": {"r²SCAN+rVV10": 1.56, "r²SCAN": 1.55, "PBEsol": 1.23, "LDA": 1.18, "HSE06": 2.21}, "lowest_sites_found": [{"what": "anion vacancy", "bonded_sites": ["Al", "Zr", "Zr"], "nearest_dopant_A": 2.1, "nearest_vacancy_A": 2.8}, {"what": "anion vacancy", "bonded_sites": ["Hf", "Zr", "Zr", "Zr"], "nearest_dopant_A": 4.0, "nearest_vacancy_A": 2.8}, {"what": "anion vacancy", "bonded_sites": ["Al", "Hf", "Hf", "Zr"], "nearest_dopant_A": 2.2, "nearest_vacancy_A": 4.2}]}, "monoclinic (P2₁/c)": {"search": "The last vacancy had 62 distinct sites, and r²SCAN+rVV10 refined 6.", "r²SCAN+rVV10": {"a_b_c_A": [5.257, 5.096, 5.163], "angles_deg": [90.0, 90.0, 99.0], "volume_per_cation_site_A3": 34.15, "by_element": {"Al": {"coordination": 5.2, "bond_A": 1.927, "bader_charge_e": 2.59}, "Hf": {"coordination": 6.5, "bond_A": 2.122, "bader_charge_e": 2.66}, "Zr": {"coordination": 6.2, "bond_A": 2.127, "bader_charge_e": 2.58}, "O": {"coordination": 3.3, "bond_A": 2.112, "bader_charge_e": -1.37}}}, "r²SCAN": {"a_b_c_A": [5.294, 5.12, 5.161], "angles_deg": [90.0, 90.0, 99.3]}, "PBEsol": {"a_b_c_A": [5.258, 5.094, 5.155], "angles_deg": [90.0, 90.0, 99.4]}, "LDA": {"a_b_c_A": [5.196, 5.045, 5.122], "angles_deg": [90.0, 90.0, 99.1]}, "gap_eV": {"r²SCAN+rVV10": 1.16, "r²SCAN": 1.16, "PBEsol": 0.83, "LDA": 0.79, "HSE06": 1.74}, "last_filled_and_first_empty_levels'_shifts_from_the_polar_phase_eV": {"HSE06": [0.36, -0.11]}, "lowest_sites_found": [{"what": "anion vacancy", "bonded_sites": ["Al", "Zr", "Zr", "Zr"], "nearest_dopant_A": 2.2, "nearest_vacancy_A": 2.9}, {"what": "anion vacancy", "bonded_sites": ["Al", "Hf", "Zr"], "nearest_dopant_A": 2.1, "nearest_vacancy_A": 2.9}, {"what": "anion vacancy", "bonded_sites": ["Hf", "Hf", "Zr", "Zr"], "nearest_dopant_A": 5.9, "nearest_vacancy_A": 4.2}]}, "antipolar orthorhombic (Pbca)": {"search": "The last vacancy had 62 distinct sites, and r²SCAN+rVV10 refined 6.", "r²SCAN+rVV10": {"a_b_c_A": [5.196, 4.998, 5.04], "volume_per_cation_site_A3": 32.72, "by_element": {"Al": {"coordination": 4.9, "bond_A": 1.903, "bader_charge_e": 2.59}, "Hf": {"coordination": 6.7, "bond_A": 2.126, "bader_charge_e": 2.69}, "Zr": {"coordination": 6.2, "bond_A": 2.139, "bader_charge_e": 2.57}, "O": {"coordination": 3.3, "bond_A": 2.114, "bader_charge_e": -1.37}}, "bader_electrons_in_basins_with_no_nucleus": 0.2}, "r²SCAN": {"a_b_c_A": [5.206, 5.012, 5.055]}, "PBEsol": {"a_b_c_A": [5.19, 4.993, 5.033]}, "LDA": {"a_b_c_A": [5.15, 4.954, 4.99]}, "gap_eV": {"r²SCAN+rVV10": 1.49, "r²SCAN": 1.48, "PBEsol": 1.13, "LDA": 1.08, "HSE06": 2.13}, "last_filled_and_first_empty_levels'_shifts_from_the_polar_phase_eV": {"HSE06": [0.16, 0.08]}, "lowest_sites_found": [{"what": "anion vacancy", "bonded_sites": ["Zr", "Zr", "Zr", "Zr"], "nearest_dopant_A": 4.0, "nearest_vacancy_A": 3.3}, {"what": "anion vacancy", "bonded_sites": ["Al", "Zr", "Zr"], "nearest_dopant_A": 2.1, "nearest_vacancy_A": 2.9}, {"what": "anion vacancy", "bonded_sites": ["Hf", "Zr", "Zr", "Zr"], "nearest_dopant_A": 4.1, "nearest_vacancy_A": 2.9}]}, "tetragonal (P4₂/nmc)": {"search": "The last vacancy had 62 distinct sites, and r²SCAN+rVV10 refined 6.", "r²SCAN+rVV10": {"a_b_c_A": [5.165, 5.043, 5.038], "volume_per_cation_site_A3": 32.81, "by_element": {"Al": {"coordination": 4.0, "bond_A": 1.821, "bader_charge_e": 2.58}, "Hf": {"coordination": 6.4, "bond_A": 2.123, "bader_charge_e": 2.73}, "Zr": {"coordination": 6.2, "bond_A": 2.15, "bader_charge_e": 2.54}, "O": {"coordination": 3.1, "bond_A": 2.104, "bader_charge_e": -1.38}}, "rms_shift_from_the_pure_phase_A": 0.17, "share_of_Hf_and_Zr_with_eight_bonds_of_those_that_vacancies_allow": 0.91}, "r²SCAN": {"a_b_c_A": [5.192, 5.054, 5.049]}, "PBEsol": {"a_b_c_A": [5.15, 5.037, 5.032]}, "LDA": {"a_b_c_A": [5.081, 4.995, 4.992]}, "gap_eV": {"r²SCAN+rVV10": 1.37, "r²SCAN": 1.4, "PBEsol": 1.02, "LDA": 0.94, "HSE06": 2.03}, "last_filled_and_first_empty_levels'_shifts_from_the_polar_phase_eV": {"HSE06": [0.36, 0.19]}, "lowest_sites_found": [{"what": "anion vacancy", "bonded_sites": ["Al", "Zr", "Zr", "Zr"], "nearest_dopant_A": 2.4, "nearest_vacancy_A": 4.4}, {"what": "anion vacancy", "bonded_sites": ["Al", "Hf", "Hf", "Hf"], "nearest_dopant_A": 2.4, "nearest_vacancy_A": 5.7}, {"what": "anion vacancy", "bonded_sites": ["Zr", "Zr", "Zr", "Zr"], "nearest_dopant_A": 4.5, "nearest_vacancy_A": 4.4}]}, "non-polar orthorhombic (Pbcn)": {"not_found": "The Pbcn phase wasn't found with fewer vacancies, so there was no cell to put these in."}}, "r²SCAN+rVV10_structure_of_the_polar_phase": {"cell_A": [[10.436, 0.0, 0.0], [0.0, 10.019, 0.0], [0.0, 0.0, 10.067]], "fractional_positions": {"Al": "0.9971 0.0048 0.0081; 0.2188 0.4922 0.2654", "Hf": "0.0172 0.0066 0.5070; 0.9864 0.2362 0.7587; 0.0141 0.5074 0.4986; 0.9938 0.7487 0.2505; 0.2640 0.2433 0.5026; 0.2663 0.7321 0.4828; 0.4779 0.2511 0.2483; 0.4819 0.2489 0.7527; 0.5173 0.5144 0.9984; 0.5156 0.5075 0.4923; 0.4900 0.7383 0.2426; 0.7331 0.0102 0.7491; 0.7653 0.2424 0.9983; 0.7663 0.2406 0.5010; 0.7728 0.7475 0.9998", "Zr": "0.9860 0.2388 0.2506; 0.0244 0.5073 0.0065; 0.9846 0.7444 0.7506; 0.2325 0.0092 0.2476; 0.2490 0.0067 0.7519; 0.2599 0.2421 0.0039; 0.2303 0.5103 0.7449; 0.2747 0.7336 0.0136; 0.5125 0.0119 0.9976; 0.5144 0.0080 0.4961; 0.4799 0.7414 0.7396; 0.7338 0.0128 0.2464; 0.7400 0.5084 0.2494; 0.7349 0.5105 0.7485; 0.7651 0.7424 0.4966", "O": "0.1340 0.1498 0.1389; 0.1152 0.1396 0.3857; 0.1379 0.1473 0.6377; 0.1148 0.0931 0.8968; 0.0665 0.4098 0.1887; 0.1834 0.4080 0.4292; 0.0637 0.4084 0.6784; 0.1780 0.3997 0.9152; 0.1655 0.6164 0.1308; 0.1157 0.6356 0.3693; 0.1320 0.6456 0.6199; 0.1197 0.6506 0.8789; 0.0814 0.8975 0.1372; 0.1737 0.8973 0.4122; 0.0745 0.9091 0.6818; 0.3812 0.1099 0.1220; 0.3634 0.1055 0.3765; 0.3855 0.1055 0.6347; 0.3154 0.3577 0.1840; 0.4346 0.3355 0.4342; 0.3177 0.3443 0.6767; 0.4337 0.3399 0.9335; 0.3617 0.5954 0.3480; 0.3812 0.6037 0.6138; 0.3699 0.6046 0.8771; 0.3255 0.8402 0.1792; 0.4329 0.8350 0.4244; 0.3157 0.8388 0.6599; 0.3811 0.8811 0.9023; 0.6307 0.1504 0.1226; 0.6147 0.1482 0.3725; 0.6342 0.1449 0.6245; 0.6090 0.1439 0.8732; 0.5633 0.4197 0.1834; 0.6852 0.4112 0.4321; 0.5660 0.4145 0.6786; 0.6845 0.4134 0.9315; 0.6423 0.6448 0.1228; 0.6178 0.6437 0.3725; 0.6300 0.6468 0.6215; 0.6143 0.6513 0.8738; 0.5683 0.9096 0.1739; 0.6815 0.9117 0.4272; 0.5659 0.9096 0.6781; 0.6750 0.9071 0.9262; 0.8879 0.0986 0.1178; 0.8655 0.1044 0.3760; 0.8865 0.1058 0.6266; 0.8584 0.1107 0.8728; 0.8158 0.3368 0.1786; 0.9313 0.3396 0.4316; 0.8189 0.3369 0.6861; 0.9390 0.3364 0.9365; 0.8974 0.6147 0.1264; 0.8691 0.6080 0.3743; 0.8818 0.6056 0.6246; 0.8677 0.6099 0.8778; 0.8219 0.8424 0.1813; 0.9343 0.8434 0.4251; 0.8182 0.8439 0.6755; 0.9350 0.8564 0.9262"}}, "run_times": ["one phase's search with PET-MAD, and its r²SCAN+rVV10 relaxations in our DFT code, 5 runs (95 atoms): 831 to 2,025 s each on 4 vCPUs (AMD EPYC).", "one phase's search with PET-MAD, and its r²SCAN+rVV10 relaxations in our DFT code, 5 runs (95 atoms): 923 to 1,705 s each on 8 vCPUs (AMD EPYC).", "r²SCAN+rVV10 single points in our DFT code with a vacancy on each distinct site, and relaxations with steps from PET-MAD, 8 runs (93 to 94 atoms): 1,930 to 2,763 s each on 8 vCPUs (AMD EPYC).", "tighter r²SCAN+rVV10 relaxations of the phases in our DFT code, 4 runs (93 atoms): 260 to 435 s each on 8 vCPUs (Intel Xeon).", "r²SCAN+rVV10 single points in our DFT code, with a search for lower electronic states and Bader charges (93 atoms): 1,742 s on 16 vCPUs (AMD EPYC).", "the phases, bands and saddle relaxed again in r²SCAN, in our DFT code, with steps from PET-MAD (93 atoms): 13,345 s on 8 vCPUs (AMD EPYC).", "tighter r²SCAN relaxations of the phases in our DFT code (93 atoms): 546 s on 8 vCPUs (AMD EPYC).", "r²SCAN single points in our DFT code, with a search for lower electronic states (93 atoms): 915 s on 16 vCPUs (Intel Xeon).", "the phases, bands and saddle relaxed again in PBEsol, in our DFT code, with steps from PET-MAD (93 atoms): 8,607 s on 8 vCPUs (AMD EPYC).", "tighter PBEsol relaxations of the phases in our DFT code (93 atoms): 986 s on 8 vCPUs (Intel Xeon).", "PBEsol single points in our DFT code, with a search for lower electronic states (93 atoms): 139 s on 16 vCPUs (AMD EPYC).", "the phases, bands and saddle relaxed again in LDA, in our DFT code, with steps from PET-MAD (93 atoms): 7,029 s on 8 vCPUs (AMD EPYC).", "tighter LDA relaxations of the phases in our DFT code (93 atoms): 542 s on 8 vCPUs (Intel Xeon).", "LDA single points in our DFT code, with a search for lower electronic states (93 atoms): 166 s on 16 vCPUs (AMD EPYC).", "HSE06 single points in our DFT code, with a search for lower electronic states (93 atoms): 266 s on one H200."]}